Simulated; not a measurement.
{"formula": "ScSiSe3", "space_group": "R-3", "property": "point defect", "of": {"defect": "Br on Se's site"}, "method": {"name": "HSE06 supercell at one k-point, with the atoms held where r²SCAN+rVV10 left them after a search in PBEsol, and corrected for its size", "program": "VASP 6.6.1, with our DFT code for the band gap and the permittivities, and pydefect 0.10.1 for the correction", "known_error": "Twenty donors' levels were 0.13 eV from measured ones on average, but the eight deeper than 0.1 eV were 0.3 off and the worst 1.2."}, "notes": ["Charges from +1 to −1 were calculated, in a supercell of 50 atoms whose images lie 10.0 Å apart. There, at one mean-value k-point, away from Γ, VASP relaxed ten defect structures with PBEsol, and then, with r²SCAN+rVV10, the best at each charge that the defect held. A relaxation stops, often at its first step in the second functional, once it is predicted to gain under 4 meV more in the first or 8 meV in the second, and that gain is counted. One that runs out of steps may have up to 50 meV left. The size correction (after Kumagai and Oba) uses a static permittivity of 5.7 to 14.7 by axis.", "Only the nearest neighbours are listed, so longer bonds may be left out.", "A shallow level's depth isn't the hybrid's own, since the model takes its mass and permittivity from the study in r²SCAN.", "The remaining notes are on the crystal's structure and ground state.", "The gap in r²SCAN+rVV10 is typically 20 to 30% too narrow, by our tests."], "caution": "Some of these results are doubtful; see the notes after them.", "structure": {"cell": {"a": 6.492, "c": 19.977}, "sites": [["Sc", "6c", 0, 0, 0.1664], ["Si", "6c", 0, 0, 0.4437], ["Se", "18f", -0.0004, 0.34, 0.5857]], "relaxed_in": "r²SCAN+rVV10", "starting_structure": "a guess, made by putting other elements into another crystal's structure, and relaxing or resizing it with learned potentials"}, "values": {"host_band_gap_eV": 2.03, "stable_charges": [1, 0], "transition_levels": [{"charges": "+1/0", "above_valence_band_eV": 1.92, "below_conduction_band_eV": 0.11, "kind": "shallow donor"}]}, "ground_state": {"method": "r²SCAN+rVV10", "program": "our DFT code", "energy_above_hull_meV_per_atom": 0, "magnetic_order": "none"}, "notes_on_the_results": {"notes": ["VASP then ran HSE06 on two of the defect's structures and on the perfect cell, with the atoms held. Those are the states that were stable in r²SCAN or might become so, and the hybrid hasn't tested any other charge. The valence-band top is the perfect cell's highest level, moved by r²SCAN's step from its k-point to the true top, and the gap of 2.0 eV is HSE06's by our DFT code.", "As the Fermi level rises through the gap, the defect's charge goes from +1 to 0. (+1/0) is shallow: no deeper state of its electron was found, and a hydrogen-like model with a calculated band mass of 0.92 free-electron masses binds it by roughly 0.11 eV. No negative state was found to be stable in the gap.", "Counting from the valence-band top, the study from r²SCAN+rVV10's energies, in the same gap, has (+1/0) shallow, about 0.11 eV from the conduction-band bottom by a hydrogen-like model.", "At a charge of +1, it has 1 Si at 2.41 Å and 2 Sc at 2.91 Å, where Se had 1 Si at 2.29 Å and 2 Sc at 2.74 Å.", "In HSE06 some of the charge is in a band at a charge of 0, so that state is left out.", "At a charge of −1 the extra electrons spread widely from each of the search's usual starting structures that settled in PBEsol, whose conduction band lies too low. So four distorted starting structures were relaxed again at a k-point where that band lies 0.08 eV higher. The lowest structure that kept those electrons localised gave no such state back at the usual k-point, with its atoms held. A DX centre isn't ruled out.", "These further numbers aren't settled. A state at a charge of 0 isn't counted, since some of the charge is in a band. If it is counted, then by HSE06's own states, at +1 and 0, (+1/0) lies 0.04 eV below the conduction-band bottom. The energy of so spread an electron depends on the cell. At its one k-point, the perfect crystal's lowest empty level lies 0.28 eV above the conduction-band bottom, and the electron gains up to 0.11 eV by exchange with itself."]}, "run_times": {"this_property": ["Our DFT code, r²SCAN single point, 2 runs (10 atoms): 7 s (50 k-points) and 13 s (196 k-points) on 4 vCPUs (AMD EPYC).", "Our DFT code, r²SCAN single point with band energies, 4 runs (10 atoms): from 7 s (98 k-points, bands at 4 k-points) to 16 s (50 k-points, bands at 65 k-points) on 4 vCPUs (AMD EPYC), summing to 48 s.", "Our DFT code, HSE06 single point with band energies (10 atoms, 81 k-points, bands at 3 k-points): 13 min on 16 vCPUs (AMD EPYC).", "Our DFT code, r²SCAN DFPT Γ-point phonons, permittivity and Born charges with their ground state (10 atoms, 81 k-points, further k-points of its own for the field's response): 57 s on 16 vCPUs (AMD EPYC).", "pydefect, finite-size charge corrections, 11 runs: 2 to 4 s each on 4 vCPUs, summing to 32 s.", "Its runs, timed or not, include those on the perfect crystal, and the semilocal search for the defect's structures."]}}